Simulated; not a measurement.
{"formula": "BaAlSn3", "space_group": "I4mm", "property": "Mössbauer parameters", "of": {"nucleus": "119Sn"}, "method": {"name": "r²SCAN", "program": "dft", "known_error": "In our tests its isomer shifts missed 27 measured ones by 0.12 mm/s on average, and its splittings were typically a quarter off, and too large for tin(II)."}, "notes": ["The parameters are for atoms at rest. Velocities are for the γ ray of 23.87 keV. The splitting has the sign of eQVzz, for the excited level's tabulated quadrupole moment Q of −132 mb (Stone, IAEA, INDC(NDS)-0833, 2021). A site's number counts its element's sites in the structure's order.", "The isomer shift is against CaSnO₃ or SnO₂, from the density at the nucleus by a straight line that is fitted to the measured shifts of 27 sites. How well it ranks similar crystals hasn't been tested.", "Spin–orbit coupling is left out, which can move the gradients at and beside Sn. In our tests it moved some heavy elements' by next to nothing, and Bi's in Bi₂Se₃ by over half.", "Where the asymmetry is near 1, the signs and Vzz's axis say little.", "The remaining notes are on the crystal's structure and ground state.", "r²SCAN puts grey tin, the reference for Sn, about 0.1 eV per atom too far below white tin, the metal (against the real difference in Mehl et al., arXiv:2010.07168). So a metal's formation energy can be about 0.1 eV too high for each Sn atom, as our fit to measured intermetallics also finds, with a wide scatter. That changes its energy above the hull only where elemental Sn is a competing phase."], "structure": {"cell": {"a": 5.334, "c": 10.448}, "sites": [["Ba", "2a", 0, 0, 0], ["Al", "2a", 0, 0, 0.3536], ["Sn", "2a", 0, 0, 0.6182], ["Sn", "4b", 0, 0.5, 0.2512]], "relaxed_in": "r²SCAN", "starting_structure": "a calculated one from the Alexandria database"}, "values": {"sites": {"Sn1": {"isomer_shift_mm_per_s": 2.07, "quadrupole_splitting_mm_per_s": 0.97, "Vzz_1e21_V_per_m2": -11.7, "asymmetry": 0.0, "Vzz_axis": "along c (towards a neighbouring Al)"}, "Sn2": {"isomer_shift_mm_per_s": 2.35, "quadrupole_splitting_mm_per_s": -1.42, "Vzz_1e21_V_per_m2": 15.3, "asymmetry": 0.87, "Vzz_axis": "at right angles to c"}}, "mean_isomer_shift_mm_per_s": 2.26}, "ground_state": {"method": "r²SCAN", "program": "dft", "energy_above_hull_meV_per_atom": 58, "magnetic_order": "none"}, "notes_on_the_results": {"notes": ["By Löwdin's projections, Sn1's valence shell holds 1.37 s and 2.68 p electrons, of which the p orbital along the axis of Vzz holds 0.97 electrons, and the two across it 0.85 each on average; Sn2's valence shell holds 1.45 s and 2.64 p electrons, of which the p orbital along the axis of Vzz holds 0.75 electrons, and the two across it 0.95 each on average. These counts move charge from anions to cations, so they compare only between sites with like neighbours, and to about 0.03 electron. In our tests such counts followed large changes of a gradient, but not always those of about 10%. In a few test crystals an s electron was worth about +3.6 mm/s of shift, and a p electron −0.4.", "The remaining notes are on the crystal's structure and ground state.", "The crystal's relaxation began in space group Fmm2 with 5 atoms in the primitive cell, and ended within 0.03 Å of the higher symmetry of space group I4mm."]}, "run_times": {"this_property": ["r²SCAN single point with electric field gradients (5 atoms, 15×15×15 k-mesh): 9 s on 16 vCPUs (AMD EPYC).", "r²SCAN single point with electric field gradients (5 atoms, 1,440 k-points): 48 s on 4 vCPUs (Intel Xeon).", "r²SCAN single point (5 atoms, 600 k-points): 24 s on 4 vCPUs (Intel Xeon).", "Together these used 7.2 vCPU-minutes."]}}